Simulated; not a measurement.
{"formula": "Rb2Ga2Sb2Se", "space_group": "C2/m", "property": "band gap", "method": {"name": "HSE06, without phonons or spin–orbit coupling, but for the values that name the coupling", "program": "dft", "known_error": "In our tests on 27 semiconductors to which it gave under 1 eV, HSE06 missed the measured gap by 0.2 eV on average."}, "notes": ["HSE06's band edges were sought on its k-mesh, at points where the ground state's bands lie at or near their edges, and where its own levels pointed to a narrower gap. So a place that symmetry doesn't fix is usually taken from those bands, and is only rough.", "The change that spin–orbit coupling makes to the gap is from HSE06 made self-consistent with it.", "In our tests on 16 gaps under 4 eV, HSE06 with the coupling was 0.2 eV narrower than measured on average, and it can be 1 eV narrower in an ionic crystal.", "Coordinates of k are in the reciprocal axes of the conventional cell."], "structure": {"cell": {"a": 14.365, "b": 4.346, "c": 8.73, "beta": 122.19}, "sites": [["Rb", "4i", 0.4394, 0, 0.6717], ["Ga", "4i", 0.1888, 0, 0.0629], ["Sb", "4i", 0.1941, 0, 0.7532], ["Se", "2a", 0, 0, 0]], "relaxed_in": "r²SCAN+rVV10", "starting_structure": "a calculated one from the Alexandria database"}, "values": {"band_gap_eV": 0.53, "gap_type": "indirect", "valence_top_at": "Γ", "conduction_bottom_at": "near k = (1.12, 0, −0.25)", "least_direct_gap_eV": 0.8, "least_direct_gap_at": "near k = (0.68, 0, −0.66)", "band_gap_with_spin_orbit_eV": 0.44, "least_direct_gap_with_spin_orbit_eV": 0.77}, "ground_state": {"method": "r²SCAN+rVV10", "program": "dft", "energy_above_hull_meV_per_atom": 58, "band_gap_eV": 0.23, "band_gap_with_spin_orbit_eV": 0.16, "magnetic_order": "none"}, "run_times": {"this_property": ["HSE06 single point with band energies, 4 runs (7 atoms): from 13 s (24 k-points, bands at 2 k-points) to 36 s (72 k-points, bands at 13 k-points) on 16 vCPUs (Intel Xeon), summing to 96 s.", "HSE06+SOC single point with band energies (7 atoms, 24 k-points, bands at 2 k-points): 1.8 min on 16 vCPUs (Intel Xeon).", "Together these used 54 vCPU-minutes."]}}